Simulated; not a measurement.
{"formula": "Ru4PdGa5", "space_group": "P4/mmm", "property": "magnetic moments under pressure", "method": {"name": "r²SCAN, from cells of slightly less and more volume with the shape and atoms relaxed, at 0 K", "program": "dft", "known_error": "In our tests of r²SCAN on three strongly magnetic metals, the net moment's fall with pressure was within 12% of the measured one in two of them, but three times too small in YFe₂, and in 29 crystals whose d ln m/d ln V was 1 or more, another meta-GGA found no magnetic order in half, and typically differed by a factor of two in the rest."}, "caution": "The crystal's structure or ground state is in some doubt; see the notes after the results.", "structure": {"cell": {"a": 3.022, "c": 14.947}, "sites": [["Ru", "2g", 0, 0, 0.2001], ["Ru", "2g", 0, 0, 0.4007], ["Pd", "1a", 0, 0, 0], ["Ga", "1d", 0.5, 0.5, 0.5], ["Ga", "2h", 0.5, 0.5, 0.1083], ["Ga", "2h", 0.5, 0.5, 0.3022]], "relaxed_in": "r²SCAN", "starting_structure": "a calculated one from the Alexandria database"}, "values": {"log_moment_slope_with_log_volume": null, "hydrostatic_bulk_modulus_GPa": 209}, "ground_state": {"method": "r²SCAN", "program": "dft", "energy_above_hull_meV_per_atom": 23, "magnetic_order": "ferromagnetic", "kind_of_order_is_decided_in_this_method": false}, "notes_on_the_results": {"notes": ["With 2% less and more volume (steps of 0.02 in ln V), and the shape and atoms relaxed, in the same magnetic order, the pressure changes by +4.39 and −3.98 GPa, which is a bulk modulus of 209 GPa. Each 1% of volume changes a by 0.33% and c by 0.34%.", "The moments are too weak for a slope, at 0.045 μB per atom. From the squeezed cell to the stretched one, the integral of the spin density's size is 0.039, 0.045 and 0.050 μB per atom.", "The remaining notes are on the crystal's structure and ground state.", "The magnetic order is undecided, since the lowest states are too close to rank with confidence. DFT often gives a metal weak moments that the real one lacks, so this one's may not be real."]}, "run_times": {"this_property": ["r²SCAN relaxation in a fixed cell, 5 runs (10 atoms, 676 k-points, spin-polarised): from 15 s (1 step) to 61 s (2 steps) on 16 vCPUs, summing to 2.8 min."]}}